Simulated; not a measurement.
{"formula": "Sn3AsSe6", "space_group": "P2_1/m", "property": "Bader charges", "method": {"name": "r²SCAN+rVV10, with Bader's analysis of the density", "program": "our DFT code", "known_error": "In our tests on over 100 crystals, our DFT code's and VASP's mean charges of an element differed by 0.01 e in the median, and by about 0.3 e at most, in perchlorates, where our DFT code's match a calculation with all the electrons."}, "notes": ["Sites are numbered by element in the order of the structure's list, and are given only where an element's atoms differ by 0.05 e or more.", "A Bader charge is not an oxidation state: in a salt it's usually smaller, and in an alloy it also counts how the atoms share the space.", "Our own script averages the atoms' charges, and gives any maximum of the density on a bond between two like atoms of a non-metal or metalloid to those atoms.", "Electrons between the atoms, as in an electride, count as an atom's unless the density has a maximum there.", "The values leave out spin–orbit coupling."], "structure": {"cell": {"a": 9.443, "b": 3.892, "c": 14.243, "beta": 97.83}, "sites": [["Sn", "2e", 0.0499, 0.25, 0.1529], ["Sn", "2e", 0.4435, 0.25, 0.7263], ["Sn", "2e", 0.8504, 0.25, 0.4268], ["As", "2e", 0.6588, 0.25, 0.9529], ["Se", "2e", 0.1414, 0.25, 0.439], ["Se", "2e", 0.1507, 0.25, 0.7091], ["Se", "2e", 0.1654, 0.25, 0.9826], ["Se", "2e", 0.5395, 0.25, 0.1162], ["Se", "2e", 0.5586, 0.25, 0.4068], ["Se", "2e", 0.7514, 0.25, 0.7833]], "relaxed_in": "r²SCAN+rVV10", "starting_structure": "a calculated one from the Alexandria database"}, "values": {"mean_charges_e": {"Sn": 1.12, "As": 0.64, "Se": -0.66}, "charges_of_unlike_sites_e": {"Sn1": 0.93, "Sn2": 1.1, "Sn3": 1.33, "Se1": -0.7, "Se2": -0.75, "Se3": -0.61, "Se4": -0.57, "Se5": -0.68, "Se6": -0.68}, "mean_basin_volumes_Å3": {"Sn": 20.4, "As": 17.3, "Se": 30.1}}, "ground_state": {"method": "r²SCAN+rVV10", "program": "our DFT code", "energy_above_hull_meV_per_atom": 72, "magnetic_order": "none"}, "run_times": {"this_property": ["Our DFT code, r²SCAN+rVV10 single point with Bader charges (20 atoms, 192 k-points): 45 s on 16 vCPUs (AMD EPYC)."]}}